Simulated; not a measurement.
{"formula": "Cu2CdGeTe4", "space_group": "I-42m", "property": "point defect", "of": {"defect": "Te vacancy"}, "method": {"name": "r²SCAN+rVV10 supercell at one k-point, searched from several starting structures in PBEsol, corrected for its size, and set against HSE06's band edges", "program": "VASP 6.6.1, with our DFT code for the band edges and the permittivity, and pydefect 0.10.1 for the correction", "known_error": "Seven anion vacancies' levels were 0.6 eV from measured ones on average; formation energies were 0.5 eV off for Schottky and Frenkel pairs, nearly all in halides, and a like calculation of neutral oxygen vacancies was 0.8 eV off."}, "notes": ["The remaining notes are on the crystal's structure and ground state.", "r²SCAN+rVV10 puts Cu's and Ag's filled d levels too high, so such a compound's gap is typically 0.6 to 1.1 eV too narrow, and can close.", "With spin–orbit coupling a gap in r²SCAN+rVV10 is usually too narrow, so it needn't be nearer the real one than the gap without."], "caution": "Some of these results are doubtful; see the notes after them.", "structure": {"cell": {"a": 6.151, "c": 11.914}, "sites": [["Cu", "4d", 0, 0.5, 0.25], ["Cd", "2a", 0, 0, 0], ["Ge", "2b", 0, 0, 0.5], ["Te", "8i", 0.2359, 0.2359, 0.3623]], "relaxed_in": "r²SCAN+rVV10", "starting_structure": "a calculated one from the Materials Project"}, "values": {"host_band_gap_eV": 0.68, "stable_charges": [0], "further_charges_may_be_stable": true, "transition_levels": [], "formation_energy_with_fermi_level_at_valence_band_top_eV": {"0": 1.82}, "formation_energy_with_fermi_level_in_mid_gap_eV": 1.82, "growth_for_these_energies": {"favours_the_defect": "most", "chemical_potentials_from_elements_at_0_K_eV": {"Te": -0.14}, "in_equilibrium_with": ["the phases into which the crystal would decompose, in its place", "elemental Ge", "solid CdTe from the Materials Project", "solid Cu₃GeTe₄ (structure by analogy)"]}, "opposite_growth": {"chemical_potentials_from_elements_at_0_K_eV": {"Te": 0.0}, "in_equilibrium_with": ["the phases into which the crystal would decompose, in its place", "elemental Te"], "adds_to_formation_energy_eV": 0.14}}, "ground_state": {"method": "r²SCAN+rVV10", "program": "our DFT code", "energy_above_hull_meV_per_atom": 13, "magnetic_order": "none"}, "notes_on_the_results": {"notes": ["Charges from +2 to 0 were calculated, in a supercell of 48 atoms whose images lie 11.4 Å apart. There, at one mean-value k-point, away from Γ, VASP relaxed six defect structures with PBEsol, and then, with r²SCAN+rVV10, the best at each charge that the defect held. A relaxation stops, often at its first step in the second functional, once it is predicted to gain under 4 meV more in the first or 8 meV in the second, and that gain is counted. One that runs out of steps may have up to 50 meV left. The size correction (after Kumagai and Oba) uses a static permittivity of 13.0 to 13.9 by axis, from our DFT code's perturbation theory with r²SCAN. That functional gives this crystal a direct gap of only 0.22 eV, so the permittivity is a rough one, from a coarse k-mesh that avoids the points of high symmetry.", "Aligned by the mean electrostatic potential, HSE06's valence-band top lies 0.39 eV below r²SCAN+rVV10's, and its conduction-band bottom 0.13 eV above r²SCAN+rVV10's, whose gap is 0.16 eV with the supercell's settings. Spin–orbit coupling is left out, and may narrow that gap by up to a few tenths of an eV. Unless it is said below, a deep level stays put while those edges move, so its depth changes by that edge's shift.", "The defect is neutral at every Fermi level, with no level in the gap.", "At a charge of 0, its 2 nearest Cu (at first 2.56 Å away) move about 0.55 Å outwards, its nearest Ge (at first 2.63 Å away) moves about 0.55 Å inwards, and its nearest Cd (at first 2.82 Å away) moves about 0.55 Å outwards.", "These energies put the crystal 13 meV per atom above its competing phases of other formulas, which is within the functional's error, so it is taken as level with them, which narrows the chemical potentials' range or fixes them.", "No run was made at a negative charge, since the search stops where PBEsol shows no level of the defect's own for more electrons, so such a state isn't ruled out."]}, "run_times": {"this_property": ["Our DFT code, r²SCAN single point, 2 runs (8 atoms): 18 s (75 k-points) and 19 s (200 k-points) on 4 vCPUs (Intel Xeon).", "Our DFT code, r²SCAN single point with band energies, 5 runs (8 atoms): from 10 s (5×5×5 k-mesh, bands at 7 k-points) to 24 s (75 k-points, bands at 4 k-points) on 4 vCPUs, summing to 88 s.", "Our DFT code, HSE06 single point with band energies, 2 runs (8 atoms, 75 k-points): 49 s (bands at 3 k-points) and 61 s (bands at 1 k-point) on 16 vCPUs.", "Our DFT code, HSE06 single point (8 atoms, 75 k-points): 29 s on 16 vCPUs (AMD EPYC).", "Our DFT code, r²SCAN DFPT permittivity and Born charges with their ground state (8 atoms, 32 k-points): 5.6 min on 4 vCPUs (AMD EPYC 9R45).", "Our DFT code, r²SCAN DFPT Γ-point phonons with their ground state (8 atoms, 32 k-points): 66 min on 4 vCPUs (AMD EPYC 7R43).", "pydefect, finite-size charge corrections, 3 runs: 2 s each on 4 vCPUs, summing to 6 s.", "Its runs, timed or not, include those on the perfect crystal, and any on an element, but not those behind its hull of competing phases."]}}